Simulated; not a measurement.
{"formula": "ScZrAu4", "space_group": "P4/mmm", "property": "relaxed structure and formation energy", "method": {"name": "r²SCAN", "program": "our DFT code", "known_error": "On alloys and other crystals with few anions or none in our tests, it missed measured formation enthalpies by 0.05 eV per atom and volumes by 1.5% on average. Its competing phases and elements may have used any of our builds. Put on one zero, their energies agreed within 0.13 meV per atom in nine of ten, but about one magnetic run in fifty ended in another state."}, "notes": ["A learned potential took the relaxation's first steps, and DFT finished it. No distortion of lower symmetry was looked for, except any that an order of spins or orbitals brings, so the crystal may be unstable against one.", "The values with spin–orbit coupling rest on a further run, with no atom moved. All the others leave it out. In our tests on six compounds, our DFT code and VASP differed by 0.01 eV per atom on average in the coupling's effect on the formation energy.", "The hull is built from a list of measured and predicted phases of these elements, in the same method. Most of those were relaxed by a learned potential and then loosely by DFT, which in a few left the potential's cell as it was.", "In our tests the cohesive energies of 22 transition metals missed by 0.4 eV per atom on average, and a compound carries its elements' errors in proportion.", "The states at the Fermi level are averaged over about 0.1 eV.", "A label such as Au1 counts that element's sites, in the structure's order.", "The formation energy is relative to hcp Sc (ferromagnetic in r²SCAN, unlike the real metal; the moments lower that metal by about 40 meV per Sc atom), ω-Zr (lower in r²SCAN than its usual form) and fcc Au.", "Our list of phases has no other structure of this formula, so none was compared."], "values": {"formation_energy_eV_per_atom": -0.766, "energy_above_hull_meV_per_atom": 0, "cohesive_energy_eV_per_atom": 4.67, "band_gap_eV": 0.0, "states_at_fermi_level_per_eV_per_atom": 0.31, "unenhanced_sommerfeld_coefficient_mJ_per_K2_per_mol_of_atoms": 0.73, "density_g_per_cm3": 13.81, "volume_Å3_per_atom": 18.52, "magnetic_order": "none", "formation_energy_with_spin_orbit_eV_per_atom": -0.795, "band_gap_with_spin_orbit_eV": 0.0, "states_at_fermi_level_with_spin_orbit_per_eV_per_atom": 0.28, "dimensions_of_bonding": 3, "is_polar": false, "nearest_neighbours_Å": {"Au–Au": 2.87, "Sc–Au": 2.9, "Zr–Au": 2.91}, "neighbours": {"Sc": "10 Au (8 at 2.90 and 2 at 2.91 Å) and 4 Sc at 3.56 Å", "Zr": "10 Au (8 at 2.91 and 2 at 2.94 Å) and 4 Zr at 3.56 Å", "Au1": "4 Zr at 2.91 Å, 1 Sc at 2.91 Å and 5 Au at 2.92 Å", "Au2": "5 Au (1 at 2.87 and 4 at 2.92 Å), 4 Sc at 2.90 Å and 1 Zr at 2.94 Å"}, "lowest_mixture_of_other_formulas": [{"formula": "ScAu2", "space_group": "I4/mmm", "share_of_atoms": 0.5, "formation_energy_eV_per_atom": -0.874, "structure_is_from": "the Materials Project"}, {"formula": "ZrAu2", "space_group": "I4/mmm", "share_of_atoms": 0.5, "formation_energy_eV_per_atom": -0.637, "structure_is_from": "the Materials Project"}], "energy_above_that_mixture_meV_per_atom": -11}, "structure": {"cell": {"a": 3.565, "c": 8.744}, "sites": [["Sc", "1a", 0, 0, 0], ["Zr", "1d", 0.5, 0.5, 0.5], ["Au", "2g", 0, 0, 0.3331], ["Au", "2h", 0.5, 0.5, 0.1639]], "relaxed_in": "r²SCAN", "before_relaxation": {"source": "a calculated one from the Open Quantum Materials Database", "space_group": "P4/mmm", "cell": {"a": 3.575, "c": 8.8}, "sites": [["Sc", "1a", 0, 0, 0], ["Zr", "1d", 0.5, 0.5, 0.5], ["Au", "2g", 0, 0, 0.3332], ["Au", "2h", 0.5, 0.5, 0.1639]]}}, "notes_on_the_results": {"notes": ["The relaxed crystal is itself among the listed phases, one from OQMD.", "No lower state came from starting with parallel or opposed spins."]}, "run_times": {"relaxation_and_ground_state": ["The learned potential PET-MAD, first guess at the structure, which DFT may not use (6 atoms): 19 s on 4 vCPUs (AMD EPYC).", "Our DFT code, r²SCAN single point, 12 runs: from 4 s (6 atoms, 288 k-points, light settings) to 21 s (12 atoms, 147 k-points, spin-polarised, light settings) on 4 vCPUs (AMD EPYC), summing to 2.3 min.", "Our DFT code, r²SCAN relaxation (6 atoms, 384 k-points, 5 steps): 17 s on 4 vCPUs (AMD EPYC).", "Our DFT code, r²SCAN single point with band energies (6 atoms, 384 k-points, bands at 205 k-points): 8 s on 4 vCPUs (AMD EPYC).", "Our DFT code, r²SCAN single point with density of states (6 atoms, 216 k-points, 1,728-point k-mesh for the density of states): 14 s on 4 vCPUs (AMD EPYC).", "Our DFT code, r²SCAN+SOC single point with density of states (6 atoms, 216 k-points, 1,728-point k-mesh for the density of states): 16 s on 16 vCPUs (AMD EPYC).", "Together these used 17 vCPU-minutes."]}}